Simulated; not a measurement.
{"formula": "FeV(P2O7)2", "space_group": "P1", "property": "relaxed structure and formation energy", "method": {"name": "r²SCAN+U (U = 2.5 eV on Fe and 1 eV on V)", "program": "dft", "known_error": "On oxides and halides with a U in our tests, it missed measured formation enthalpies by 0.03 eV per atom and volumes by 1% on average. Its competing phases and elements may have used any of our builds. Put on one zero, their energies agreed within 0.13 meV per atom in nine of ten, but about one magnetic run in fifty ended in another state."}, "notes": ["A learned potential took the relaxation's first steps, and DFT finished it. No distortion of lower symmetry was looked for, except any that an order of spins or orbitals brings, so the crystal may be unstable against one.", "The hull is built from a list of measured and predicted phases of these elements, in the same method. Most of those were relaxed by a learned potential and then loosely by DFT, which in a few left the potential's cell as it was.", "The energies of the metals with a U, and of O₂, F₂ and Cl₂, each have a shift that is fitted to measured formation enthalpies.", "A label such as P1 counts that element's sites, in the structure's order.", "The formation energy is relative to Fe's fitted energy, V's fitted energy, black P (measured enthalpies usually start from red P or else from white P, which lies higher) and O₂'s fitted energy.", "Our list of phases has no other structure of this formula, so none was compared.", "Its gap is called direct or indirect in the zone of the magnetic cell, which is twice as large as the crystal's primitive cell and folds its bands.", "In our tests on oxides, the gap in r²SCAN with a U missed measured ones by 0.5 eV on average, and was about as often too wide as too narrow.", "r²SCAN+U can choose the wrong magnetic order, or give one to a crystal that really has none."], "values": {"formation_energy_eV_per_atom": -2.309, "energy_above_hull_meV_per_atom": 27, "band_gap_eV": 1.39, "gap_is_direct": false, "least_direct_gap_eV": 1.4, "density_g_per_cm3": 2.95, "volume_Å3_per_atom": 12.79, "magnetic_order": "antiferromagnetic", "kind_of_order_is_decided_in_this_method": true, "net_moment_μB_per_formula_unit": 0.0, "dimensions_of_bonding": 3, "is_polar": true, "nearest_neighbours_Å": {"P–O": 1.48, "V–O": 1.82, "Fe–O": 1.98}, "neighbours": {"Fe": "6 O at 1.98 to 2.04 Å [FeO₆ octahedron, angles 83 to 98°]", "V": "6 O at 1.82 to 1.89 Å [VO₆ octahedron]", "P1, P2, P3 and P4": "4 O at 1.48 to 1.62 Å", "O1, O3, O5, O10, O12 and O14": "1 P at 1.48 to 1.50 Å and 1 Fe at 1.98 to 2.04 Å (P–O–Fe 129 to 151°)", "O2, O4, O6, O7, O8 and O11": "1 P at 1.53 to 1.56 Å and 1 V at 1.82 to 1.89 Å (P–O–V 136 to 162°)", "O9 and O13": "2 P at 1.58 to 1.62 Å (124 to 130° apart)"}, "lowest_mixture_of_other_formulas": [{"formula": "FeP3O9", "space_group": "Cc", "share_of_atoms": 0.65, "formation_energy_eV_per_atom": -2.302, "structure_is_from": "the Materials Project"}, {"formula": "VO(PO4)", "space_group": "P4/n", "share_of_atoms": 0.35, "formation_energy_eV_per_atom": -2.397, "structure_is_from": "the Materials Project"}], "energy_above_that_mixture_meV_per_atom": 27}, "structure": {"cell": {"a": 4.811, "b": 6.958, "c": 7.948, "alpha": 89.51, "beta": 89.06, "gamma": 74.05}, "sites": [["Fe", "1a", -0.0037, 0.0012, 0.0007], ["V", "1a", 0.4274, 0.5402, 0.4986], ["P", "1a", 0.4546, 0.1588, 0.76], ["P", "1a", 0.6017, 0.7633, 0.1792], ["P", "1a", 0.8202, 0.7726, 0.6864], ["P", "1a", 0.9845, 0.3775, 0.2637], ["O", "1a", 0.0748, 0.1876, 0.168], ["O", "1a", 0.0661, 0.7096, 0.5561], ["O", "1a", 0.1824, 0.1034, 0.8024], ["O", "1a", 0.2477, 0.4401, 0.3229], ["O", "1a", 0.3655, 0.8015, 0.0536], ["O", "1a", 0.386, 0.3458, 0.6434], ["O", "1a", 0.4827, 0.7369, 0.3594], ["O", "1a", 0.6153, 0.6388, 0.6695], ["O", "1a", 0.6453, 0.9923, 0.6321], ["O", "1a", 0.6335, 0.183, 0.9068], ["O", "1a", 0.782, 0.3752, 0.4165], ["O", "1a", 0.781, 0.9078, 0.1866], ["O", "1a", 0.8077, 0.5438, 0.1395], ["O", "1a", 0.9242, 0.7759, 0.8615]], "relaxed_in": "r²SCAN+U (U = 2.5 eV on Fe and 1 eV on V)", "before_relaxation": {"source": "a calculated one from the Materials Project", "space_group": "P1", "cell": {"a": 4.888, "b": 6.991, "c": 8.118, "alpha": 89.47, "beta": 89.25, "gamma": 74.6}, "sites": [["Fe", "1a", 0, 0, 0], ["V", "1a", 0.4266, 0.5403, 0.4982], ["P", "1a", 0.4656, 0.1584, 0.7615], ["P", "1a", 0.5985, 0.7625, 0.1786], ["P", "1a", 0.8267, 0.774, 0.6861], ["P", "1a", 0.9744, 0.3769, 0.2639], ["O", "1a", 0.0708, 0.1888, 0.1679], ["O", "1a", 0.0753, 0.7172, 0.561], ["O", "1a", 0.2005, 0.0992, 0.8095], ["O", "1a", 0.2292, 0.4431, 0.3289], ["O", "1a", 0.3596, 0.7979, 0.0577], ["O", "1a", 0.3873, 0.345, 0.6457], ["O", "1a", 0.4855, 0.7372, 0.358], ["O", "1a", 0.6295, 0.6354, 0.6649], ["O", "1a", 0.65, 0.9933, 0.6328], ["O", "1a", 0.6509, 0.1863, 0.9021], ["O", "1a", 0.7688, 0.3685, 0.411], ["O", "1a", 0.7767, 0.9084, 0.1812], ["O", "1a", 0.8014, 0.5428, 0.1397], ["O", "1a", 0.9229, 0.7771, 0.861]]}}, "notes_on_the_results": {"notes": ["Through its 6 O, Fe shares corners with 6 P. Through its 6 O, V shares corners with 6 P. Through their 4 O, P1 and P2 each share corners with 2 Fe, 1 V and 1 P (P–O–P 124 to 130°). Through their 4 O, P3 and P4 each share corners with 1 Fe, 2 V and 1 P (P–O–P 124 to 130°).", "Occupations of the d shells' natural orbitals, out of 1 for each spin, with U = 2.5 eV on Fe and 1 eV on V: Fe, majority 0.99 × 5 and minority 0.22, 0.21, 0.09, 0.08, 0.07; V, 0.35 × 2, 0.29, 0.27, 0.25 in both spins."]}, "run_times": {"relaxation_and_ground_state": ["The learned potential PET-OMat, first guess at the structure, which DFT may not use (20 atoms): 10 s on 4 vCPUs (Intel Xeon).", "r²SCAN+U single point, 15 runs (spin-polarised): from 11 s (20 atoms, 48 k-points, light settings) to 76 s (40 atoms, 80 k-points) on 16 vCPUs (AMD EPYC), summing to 5.9 min.", "r²SCAN+U single point (20 atoms, 48 k-points, light settings): 22 s on 4 vCPUs (AMD EPYC).", "r²SCAN+U relaxation (20 atoms, 48 k-points, spin-polarised, 8 steps): 28 s on 16 vCPUs (AMD EPYC).", "r²SCAN+U single point with band energies, 3 runs (40 atoms, 80 k-points, spin-polarised): from 70 s (bands at 15 k-points) to 2.6 min (bands at 106 k-points) on 16 vCPUs (AMD EPYC), summing to 5.3 min.", "Together these used 3.2 vCPU-hours."]}}